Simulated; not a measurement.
{"formula": "Rb2Sc2NpS6", "space_group": "C2/m", "property": "refractive index and optical absorption", "method": {"name": "r²SCAN+rVV10 by independent particles, moved to HSE06's gap, without excitons, local fields, phonons or spin–orbit coupling", "program": "dft", "known_error": "We have no test on magnets, and in our tests on 54 other crystals with direct gaps over 1.2 eV, it missed the refractive index measured below the gap by 3% on average."}, "notes": ["Spin–orbit coupling, which is left out, splits a partly filled f shell, and may change the gap and this spectrum markedly.", "The onsets share the error of HSE06's gap. We have no test on such magnets, and in our tests on four magnetic dioxides of actinides HSE06 missed the measured gap by 0.3 eV on average.", "The remaining notes are on the crystal's structure and ground state.", "A partly filled 5f shell has several states in r²SCAN, and a calculation can end in one that is up to 0.1 eV per atom above the lowest, with another gap and another ranking of the magnetic orders.", "The ground state's moments on neptunium are the spins alone, without the orbital moments that spin–orbit coupling brings. The real moments on neptunium, and their order, may be quite different, or they may vanish.", "r²SCAN puts the filled 5f levels of neptunium too high and the empty ones too low, so the real gap may be much wider than r²SCAN's.", "With spin–orbit coupling a gap in r²SCAN+rVV10 is usually too narrow, so it needn't be nearer the real one than the gap without.", "r²SCAN+rVV10 can choose the wrong magnetic order, or give one to a crystal that really has none."], "caution": "Some of these results are doubtful; see the notes after them.", "structure": {"cell": {"a": 6.636, "b": 11.555, "c": 8.056, "beta": 105.95}, "sites": [["Rb", "4g", 0, 0.1662, 0], ["Sc", "4h", 0, 0.3334, 0.5], ["Np", "2c", 0, 0, 0.5], ["S", "4i", 0.282, 0, 0.3159], ["S", "8j", 0.2319, 0.1713, 0.6834]], "relaxed_in": "r²SCAN+rVV10", "starting_structure": "a calculated one from the Alexandria database"}, "values": {"refractive_index_at_long_wavelengths": 2.16, "electronic_permittivity": 4.66, "refractive_index_at_589_nm": 2.26, "refractive_index_at_589_nm_by_polarisation": {"perpendicular to the ab plane": 2.1, "at 4° from a": 2.33, "nearly perpendicular to the ac plane": 2.33}, "birefringence_at_long_wavelengths": 0.179, "birefringence_at_589_nm": 0.224, "abbe_number": 15, "onset_of_direct_absorption_at_1_per_μm_eV": 3.18, "onset_above_band_gap_eV": 0.26, "onset_of_direct_absorption_at_10_per_μm_eV": 3.78, "direct_absorption_at_589_nm_per_μm": 0, "efficiency_of_an_ideal_solar_cell_0.5_μm_thick_by_direct_absorption_percent": 2.5}, "ground_state": {"method": "r²SCAN+rVV10", "program": "dft", "energy_above_hull_meV_per_atom": 0, "magnetic_order": "antiferromagnetic", "kind_of_order_is_decided_in_this_method": false}, "notes_on_the_results": {"notes": ["Every transition is moved up by 1.54 eV, which makes the least direct gap 3.00 eV, as in HSE06. The band gap in HSE06 is 2.92 eV, and without phonons nothing is absorbed between the two.", "The transition across r²SCAN+rVV10's least direct gap is forbidden or nearly so: its Kane energy 2|p|²/m is under 0.01 eV. The first transition at that point whose mean Kane energy is 1 eV or more lies 1.73 eV higher.", "Some polarisation reaches 1 per μm at 3.03 eV, and at 3.72 eV all of them do, a spread of 0.69 eV. The first polarisation lies at 28° from a and the last nearly perpendicular to the ab plane, 87° apart. In between, the strongest absorption falls back to 0.56 per μm, at 3.40 eV.", "Up to 10 eV, the mean ε₂, smoothed by 0.1 eV, has peaks of 7.1 at 5.1 eV and 5.8 at 7.3 eV.", "Sunlight (AM1.5G) offers 2.3 mA/cm² above the band gap of 2.92 eV, of which a film 500 nm thick on a mirror, with no reflection at its front, absorbs 1.0 by direct transitions. With only the radiative loss of a perfect absorber with that gap, a film's efficiency would be 2.5%. That is as uncertain as the absorption near the edge.", "The shift exceeds the gap that it corrects, so the strength of the absorption near the edge is uncertain. Where that absorption is strong, the index is uncertain too, even at long wavelengths. In a magnet one shift for all transitions is crude, and those within an ion's own shell, which colour many such crystals, are missing. With Np, spin–orbit coupling could lower the edge by anything from almost nothing to about 1.2 eV, and no value from this spectrum is corrected for that. If p, d or f levels of Np form a band edge, spin–orbit coupling mixes them, which can brighten a weak or forbidden transition, though not one that parity forbids, and can shrink the spread between polarisations. r²SCAN+rVV10 misplaces the f levels of Np, so the transitions from or to them are unreliable.", "The remaining notes are on the crystal's structure and ground state.", "The magnetic order is undecided, since the orders that were compared may have ended in different structures or states."]}, "run_times": {"this_property": ["HSE06 single point with band energies, 2 runs (22 atoms, 18 k-points, bands at 6 k-points, spin-polarised): 13 to 16 min each on 32 vCPUs (Intel Xeon).", "PBEsol+U single point, 2 runs (22 atoms, 6 k-points, spin-polarised): 22 s to 4.8 min each on 4 vCPUs (Intel Xeon).", "PBEsol+U search for the lowest filling of the orbitals (22 atoms, 6 k-points, spin-polarised, light settings): 3.2 min on 4 vCPUs (Intel Xeon).", "r²SCAN+rVV10 single point with independent-particle optics, 2 runs (22 atoms, 90 k-points, spin-polarised): 12 min (1 k-point for the optics, 78 empty bands) and 43 min (150 empty bands, k·p interpolation between the k-points) on 32 vCPUs (Intel Xeon).", "Together these used 46 vCPU-hours."]}}